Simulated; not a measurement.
{"material": "amorphous C₇₅H₂₅ at 1.807 g/cm³", "nominal_atomic_percent": {"C": 75.0, "H": 25.0}, "how_its_cells_were_made": "Learned potentials (NEPs) cooled 6 melts of about 120 atoms (starting temperature 4000 K) at 35 to 140 K/ps, at the stated density. Of several coolings of each, the amorphous one of lowest energy was annealed by the learned potential PET-MAD. The amorphous ones were 6 from NEP89. VASP, in r²SCAN+rVV10 without spin, then relaxed each glass's atoms at 0 K. Springs hindered gas molecules from forming while it was hot. The density is an input. So fast a quench leaves far more dangling bonds than a real film has, and the composition may really crystallise or unmix.", "cell": "Number 2 of 6. One cell's values scatter about the glass's.", "atoms_in_the_cell": {"C": 90, "H": 30}, "structure": {"method": "A learned potential's quench, last relaxed in r²SCAN+rVV10 by our DFT code.", "cubic_cell_side_angstrom": 10.07, "positions_angstrom": {"C": [[6.33, 0.81, 2.92], [6.21, 5.72, 0.44], [0.92, 6.08, 5.41], [7.42, 2.03, 6.69], [9.37, 2.8, 0.13], [1.26, 3.18, 2.5], [4.98, 4.53, 4.93], [8.0, 8.45, 4.62], [4.91, 9.12, 3.72], [8.19, 4.2, 5.74], [1.61, 9.87, 9.78], [2.88, 5.28, 3.99], [7.33, 2.45, 4.24], [3.18, 6.68, 8.41], [0.26, 6.32, 0.79], [9.91, 9.27, 2.12], [8.71, 9.38, 1.5], [3.97, 9.03, 8.79], [6.88, 1.76, 5.37], [5.52, 7.89, 4.43], [5.66, 4.84, 3.76], [0.46, 6.81, 2.11], [7.48, 9.55, 1.34], [0.49, 8.11, 2.58], [2.86, 8.02, 8.82], [4.06, 8.99, 1.3], [0.27, 7.96, 8.99], [6.06, 7.64, 8.96], [9.68, 7.05, 9.79], [8.89, 3.37, 8.05], [7.58, 5.89, 0.45], [2.7, 2.55, 5.72], [0.75, 4.53, 2.13], [3.54, 5.4, 2.74], [2.19, 8.12, 6.13], [7.43, 9.72, 7.55], [4.17, 6.0, 9.19], [2.88, 3.9, 6.03], [0.41, 4.94, 0.8], [8.17, 8.68, 8.14], [7.08, 1.97, 2.97], [3.57, 9.3, 4.41], [4.63, 3.82, 0.39], [7.45, 6.08, 4.51], [2.73, 0.49, 0.13], [2.69, 4.54, 7.28], [3.93, 4.59, 9.34], [5.32, 0.21, 6.51], [6.29, 9.86, 1.91], [2.8, 1.76, 0.73], [1.64, 8.54, 9.22], [2.93, 0.47, 4.76], [1.49, 5.64, 4.18], [4.9, 5.08, 2.58], [2.02, 0.41, 5.91], [3.52, 2.96, 0.94], [8.27, 5.72, 5.74], [7.17, 4.89, 3.71], [9.58, 8.68, 8.02], [2.52, 5.98, 7.36], [7.5, 7.68, 8.89], [5.91, 0.77, 5.32], [2.32, 2.75, 1.58], [0.1, 9.46, 6.99], [1.42, 9.26, 6.35], [3.19, 3.89, 8.42], [8.26, 6.82, 9.68], [8.12, 0.71, 6.97], [1.92, 1.65, 6.49], [0.8, 5.64, 2.92], [6.96, 7.45, 4.1], [9.71, 6.21, 5.92], [3.39, 8.25, 5.31], [9.78, 4.35, 8.54], [6.0, 9.64, 7.53], [9.42, 0.48, 6.54], [1.87, 6.71, 6.38], [5.05, 9.12, 2.18], [3.61, 4.66, 5.01], [8.27, 3.27, 6.82], [5.43, 6.52, 9.62], [5.68, 0.29, 4.04], [5.42, 4.78, 1.27], [10.04, 4.06, 9.86], [4.03, 9.79, 0.03], [3.27, 1.82, 4.61], [7.74, 3.78, 4.52], [8.64, 2.41, 9.14], [5.34, 8.68, 8.37], [4.61, 7.44, 5.32]], "H": [[7.45, 4.9, 2.64], [3.99, 2.23, 3.91], [8.18, 5.26, 1.09], [3.58, 9.76, 8.07], [3.12, 8.53, 1.61], [9.74, 6.75, 6.86], [9.36, 2.33, 1.1], [7.97, 1.57, 9.13], [9.0, 8.09, 4.39], [4.25, 0.07, 6.47], [1.33, 1.92, 7.35], [4.77, 6.65, 6.03], [5.52, 4.14, 5.79], [0.49, 2.41, 2.53], [7.9, 8.51, 5.7], [7.0, 7.44, 2.99], [4.88, 0.41, 0.0], [0.64, 0.28, 9.87], [7.45, 2.47, 2.07], [3.0, 5.75, 1.87], [0.19, 0.13, 2.59], [6.59, 2.11, 7.41], [0.09, 5.19, 7.99], [1.05, 8.26, 3.5], [9.84, 1.18, 5.83], [7.89, 9.44, 4.2], [3.21, 2.81, 8.43], [7.76, 6.11, 6.64], [5.35, 3.13, 10.0], [1.69, 3.22, 3.5]]}}, "density": {"method": "It's an input.", "g_per_cm3": 1.81}, "pressure": {"method": "The static pressure at that density, in r²SCAN+rVV10 by our DFT code.", "known_error": "It was within 1.5 GPa of VASP's in 19 films. It depends on the quench, and isn't a prediction of a deposited film's stress.", "gpa": 2.3}, "thermal_conductivity": {"method": "Calculated by the harmonic theory of Allen and Feldman, in r²SCAN+rVV10 without spin, by our plane-wave PAW DFT code. That relaxed the cell's atoms again at its volume, to 0.003 eV/Å, and found its force constants by perturbation theory, at 500 eV and the k-point (¼, ¼, ¼). They were interpolated to 4×4×4 wavevectors. The long-ranged forces of the Born charges are left out in this cell, where the filled and empty levels at that k-point, which may be a defect's, lie within 0.5 eV, and the levels there are smeared by 0.05 eV. A mode's diffusivity sums its couplings to the others by the heat flux, and we gave that sum's delta function a Gaussian's standard deviation of 2.5 meV, which is four spacings of the lower half of the modes. The modes have Bose–Einstein statistics, and the structure is frozen at every temperature. Anharmonicity, the long free paths of sound waves, any electrons' heat and a film's interfaces are left out.", "known_error": "It failed its check, and can read far too low. For 17 films of silicon nitride, silicon and carbon at room temperature, it gave a median 0.7 of the measured value, and 0.4 to 1.0 for eight in ten. It told them apart no better than one constant does. Hydrogenated silicon came out at a third of the measured value, and a bulk diamond-like carbon at under a tenth. Three carbon films read 0.8 to 1.5 at room temperature, and 0.4 to 0.9 at 100 K.", "at_300_k_w_per_m_k": 1.08, "along_x_y_and_z_at_300_k_w_per_m_k": [1.18, 1.16, 0.892], "by_temperature_w_per_m_k": {"100 K": 0.357, "150 K": 0.574, "200 K": 0.769, "250 K": 0.937, "300 K": 1.08, "400 K": 1.3, "500 K": 1.45, "600 K": 1.55}}, "run_times": ["r²SCAN+rVV10 relaxation, perturbation theory and Allen–Feldman sums in our DFT code (120 atoms): 464 s on 16 vCPUs (AMD EPYC)."]}